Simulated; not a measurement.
{"formula": "Fe2Rh", "space_group": "I4/mmm", "property": "magnetocrystalline anisotropy and orbital moments", "method": {"name": "r²SCAN with spin–orbit coupling, in the projected form, by second variation, summed by tetrahedra", "program": "dft", "known_error": "On 20 ferromagnetic metals in our tests, given their measured structures and orders, it had the measured easy direction for 16 and the anisotropy constant within a factor of two for 10, but another order can reverse its sign. r²SCAN has no unique form for spins that can tilt. On 60 random magnets with small cells, in the DFT code but with smearing, older PAW data and coarser k-meshes, the spin–orbit part in its multicollinear form, which we trust less, differed from the projected form's by a median of 21%, and had the other sign for 6. In the projected form, second variation came within 10% of self-consistent runs for 56 of the 58 of those that had both."}, "notes": ["The anisotropy field is 2K/M, the magnetic hardness is √(K/μ₀M²), and the bound on the energy product is for a coercivity as large as that field.", "The anisotropy is for 0 K, and includes the dipolar energy. We haven't tested the orbital moments against measurements.", "The remaining notes are on the crystal's structure and ground state.", "r²SCAN puts the magnetic metals Cr, Fe and Co too low in energy beside many of their compounds, so one that has been made can seem unstable, most of all where that element is among its competing phases.", "r²SCAN can give a metal moments that are too large, or that the real one lacks, and can choose the wrong order."], "caution": "The crystal's structure or ground state is in some doubt; see the notes after the results.", "structure": {"cell": {"a": 2.925, "c": 9.016}, "sites": [["Fe", "4e", 0, 0, 0.3296], ["Rh", "2a", 0, 0, 0]], "relaxed_in": "r²SCAN", "starting_structure": "a calculated one from the Open Quantum Materials Database"}, "values": {"anisotropy_constant_MJ_per_m3": 0.09, "anisotropy_energy_meV_per_magnetic_atom": 0.011, "easy_axis": "c", "direction_is_clear_of_the_k_point_error": true, "anisotropy_field_T": 0.11, "magnetic_hardness_parameter": 0.16, "bound_on_the_energy_product_kJ_per_m3": 171, "spin_magnetisation_T": 2.13, "orbital_moments_μB": {"spins along c": {"Fe": 0.059, "Rh": 0.061}, "spins along a": {"Fe": 0.06, "Rh": 0.068}}}, "ground_state": {"method": "r²SCAN", "program": "dft", "energy_above_hull_meV_per_atom": 3, "magnetic_order": "ferromagnetic"}, "notes_on_the_results": {"notes": ["Spin–orbit coupling is added to the collinear state by second variation. In r²SCAN the spin moments within atomic spheres are Fe 3.15, Rh 1.03 μB. The magnetic atoms are taken to be those of Fe.", "The easy axis is c. Spins at right angles to it, along a, cost 0.0109 meV per magnetic atom more, so K = 0.090 MJ/m³, to within about 0.038 from the k-points and how they are summed.", "In meV per magnetic atom, the energy along a less that along c is made of +0.0215 from spin–orbit coupling in second variation with smearing, +0.0052 from removing the smearing and −0.0158 from the dipolar fields between the atoms (without a sample's shape). Half the change in each element's spin–orbit energy is Fe −0.0394, Rh +0.0628. That splits what two elements cause together equally between them, and would add up to the first part if second order were exact.", "Orbital moments are means over a site's atoms, projected on orthogonalised (Löwdin) atomic orbitals, in second variation, and positive where parallel to the atom's spin.", "The dipolar part is summed over the spin density of the run without spin–orbit coupling. It leaves out each atom's field on itself, taking an atom to be all the points that lie nearest to it. With touching spheres as the atoms, it would be −0.0152 meV per magnetic atom, in place of −0.0158.", "In its projected form, r²SCAN sees the spin density only along the direction that is being tested, so a tilt of the spins away from that direction has no exchange field.", "The finest k-mesh has 9,000 points. The directions' energies are summed on it by tetrahedra, which have no smearing but converge more slowly with the k-mesh. The density, the spin and orbital moments and the elements' shares have a Gaussian smearing of 0.1 eV. The PAW data and the cutoff, of 561 eV, are the defaults of the DFT code.", "The remaining notes are on the crystal's structure and ground state.", "The ground state leaves out spin–orbit coupling, which is strong on Rh, and can change or remove the moments, and with them the order and any gap."]}, "run_times": {"this_property": ["r²SCAN single point (3 atoms, 1,125 k-points, spin-polarised): 7 s on 4 vCPUs (Intel Xeon).", "NumPy and SciPy, dipolar sum over the spin density: 1 s on 4 vCPUs (Intel Xeon).", "r²SCAN single point with force-theorem magnetic anisotropy, continued from the converged state (3 atoms, 1,125 k-points, 9,000-point k-mesh for the non-self-consistent bands, spin-polarised): 44 s on 4 vCPUs (Intel Xeon).", "Together these used 3.5 vCPU-minutes."]}}